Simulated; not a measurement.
{"material": "amorphous SiO₂/largely crystalline HfO₂ with an oxide layer of 75% U and 25% B", "family": "dipole layers between amorphous silica and largely crystalline hafnia", "design": {"dopant": "U", "codopant": "B", "share": 25}, "added_cations_1e14_per_cm2": {"B": 1.81, "U": 5.44}, "method": "Learned potentials made this structure. NEP89 quenched the two films, and PET-MAD relaxed them, and then, with every mass set to 25 u, melted the middle of the stack at 5000 K, held it at 3200 K for 4.5 ps, cooled it to 1400 K in 9 ps and then to 100 K, and relaxed it. r²SCAN at 500 eV (PAW, Γ point, dipole correction) then relaxed it for up to 12 steps, towards 0.12 eV/Å. Atoms tagged 0 stayed where the potentials put them, and those tagged 2 moved as one body. The undoped stacks' and crystalline oxides' values were calculated beforehand in the DFT code, with the same PAW files. A threshold shift is the vacuum step of a blank, which is the same stack with a layer of HfO₂, less this stack's.", "check_against_measurements": "This method missed its check: for six elements, differences between mean shifts were 0.32 V off, where 0.25 was allowed and predicting no change gives 0.44. That supports a large change's direction, and not its size. The other quantities are unchecked. No measured shift was compared for B. No measured shift was compared for U.", "limits": "There is no silicon channel, gate metal or fixed charge, and the layer was put at the interface by hand. The potentials have no explicit long-range electrostatics. PET-MAD's energies favour large dipoles more than r²SCAN's do, so it probably exaggerates differences between layers. The slab's free faces can set its gap. The melt's height is fixed by an assumed volume for each oxide, which the added thickness mostly repeats.", "note": "This is one small glass. Its step scatters from glass to glass by 0.6 to 1.2 V, depending on the layer, so only the mean of many is a prediction. A state's shares are as the DFT code divides it among the atoms, and another division would give other shares.", "zero_of_the_shifts": "The blank only adds HfO₂ to HfO₂, which should shift nothing, yet its vacuum step lies 0.26 ± 0.05 V from that of the stack with no layer, for an unknown cause. So the zero of these shifts is unsure by about that much, and those from the blank were mostly more negative than the measured ones.", "threshold_shift_of_all_cells_V": {"mean": -0.336, "standard_error": 0.064, "cells": 117, "mean_from_the_stack_with_no_layer": -0.076}, "r2SCAN": {"vacuum_step_hafnia_less_silica_eV": -1.107, "slab_gap_eV": 1.586, "highest_filled_state_shares": {"O": 0.91, "Si": 0.0, "Hf": 0.04, "U": 0.03, "B": 0.02}, "lowest_empty_state_shares": {"O": 0.11, "Si": 0.0, "Hf": 0.0, "U": 0.88, "B": 0.0}, "threshold_shift_V": -0.418, "largest_force_left_eV_per_angstrom": 0.214, "dopants": {"B": {"effective_coordination_number": 3.26, "oxygen_bond_angstrom": 1.409, "share_of_its_oxygens_on_Si": 0.29, "share_of_its_oxygens_on_Hf": 0.57}, "U": {"effective_coordination_number": 3.94, "oxygen_bond_angstrom": 1.983, "share_of_its_oxygens_on_Si": 0.19, "share_of_its_oxygens_on_Hf": 0.42}}, "Si_O_Si_bridges": 43, "oxygens_on_one_Si": 10, "O_O_bonds": 0}, "structure_from_the_learned_potentials": {"cell_angstrom": [10.5, 10.5, 30.0], "elements": "O Si Si O O O Si O O O O Si O Si Si O Si Si O O O Si Si O O O O O O O O O Si O O O Si Si O O O Si O O O O Si O Si O Si O O O O Si O O Si Si O O Si Si O O Si O Si O O O Hf O O Hf O O Hf O O O Hf Hf Hf O O Hf O O Hf O O Hf O O O Hf O O O O O O Hf Hf O O O O O O O O O O O Hf Hf O O O O O O Hf Hf O O Hf O O Hf Hf Hf O O O O Hf O Hf Hf Hf O U O O O O O O U U O O O O O O U O O O U B B U O O O O O", "tags": "11011110011110101111101110110111100101000000001100000110011111001001000012212211222112212211122211111112211121121222122111212212221122222111122111111111111111111111111111111", "positions_angstrom": [[1.386, 2.307, 9.529], [1.802, 8.128, 9.471], [0.545, 3.571, 8.865], [7.827, 10.113, 14.684], [0.449, 4.566, 10.155], [8.835, 2.728, 13.468], [6.07, 1.282, 12.096], [4.433, 6.752, 5.278], [5.133, 9.379, 5.774], [9.017, 9.695, 10.474], [4.808, 5.444, 9.497], [7.81, 5.578, 10.759], [5.08, 1.172, 13.407], [8.955, 9.348, 6.914], [6.332, 8.167, 11.373], [5.259, 4.156, 5.334], [10.356, 9.442, 11.335], [8.087, 0.243, 16.162], [0.089, 5.992, 12.452], [5.282, 0.856, 10.718], [8.286, 4.892, 12.121], [8.358, 6.497, 8.168], [3.288, 8.429, 11.945], [6.524, 2.828, 12.073], [2.894, 9.713, 12.896], [4.256, 7.725, 7.715], [8.809, 6.386, 9.734], [0.57, 8.183, 10.555], [6.817, 6.023, 8.092], [7.357, 8.46, 12.59], [9.336, 9.925, 16.72], [6.625, 6.634, 11.03], [6.022, 0.1, 9.463], [9.848, 2.943, 7.89], [9.446, 10.3, 8.128], [4.885, 8.33, 12.021], [4.066, 5.213, 5.712], [0.607, 1.761, 10.874], [5.896, 3.523, 7.744], [5.955, 1.586, 5.818], [10.474, 4.151, 5.601], [6.244, 3.152, 6.198], [1.408, 8.662, 7.951], [2.59, 8.597, 5.71], [10.284, 9.016, 5.989], [8.441, 7.936, 7.488], [7.63, 3.671, 12.979], [9.577, 1.718, 10.275], [6.064, 0.06, 6.432], [7.864, 3.404, 6.012], [1.165, 8.214, 6.418], [2.559, 4.74, 5.264], [1.379, 4.453, 7.767], [7.388, 0.936, 9.264], [2.657, 7.077, 12.612], [1.242, 4.994, 6.216], [0.971, 6.608, 6.247], [2.453, 6.621, 9.273], [8.138, 9.753, 13.144], [8.89, 0.474, 9.495], [6.327, 9.082, 9.996], [7.182, 4.306, 9.933], [9.262, 3.897, 6.676], [3.867, 6.323, 8.505], [2.974, 8.831, 10.37], [5.434, 0.229, 7.932], [4.122, 8.143, 6.117], [0.9, 0.197, 11.215], [6.134, 4.733, 8.805], [9.126, 5.378, 7.318], [7.634, 10.082, 6.275], [3.843, 5.244, 7.311], [3.686, 2.244, 19.402], [5.567, 7.649, 22.919], [5.566, 10.372, 22.726], [3.791, 7.259, 19.236], [9.067, 7.648, 22.918], [7.319, 5.162, 24.68], [8.679, 3.606, 16.964], [9.817, 0.541, 18.793], [9.069, 10.372, 22.726], [0.316, 2.721, 24.73], [9.067, 3.869, 24.307], [9.078, 4.787, 20.555], [5.227, 4.988, 17.13], [3.816, 5.163, 24.681], [9.065, 2.398, 22.918], [1.985, 4.857, 20.587], [3.816, 7.971, 24.733], [7.316, 2.721, 24.736], [0.401, 7.613, 19.429], [9.02, 8.868, 18.976], [5.6, 6.005, 19.068], [9.068, 9.118, 24.309], [0.317, 7.97, 24.732], [0.318, 10.413, 24.683], [5.255, 8.637, 19.571], [9.052, 10.288, 20.586], [5.06, 3.153, 15.95], [2.971, 1.989, 14.675], [4.256, 5.39, 15.223], [7.27, 3.928, 20.768], [0.361, 6.222, 21.132], [0.316, 5.163, 24.681], [2.067, 3.868, 24.307], [5.488, 4.647, 20.606], [4.018, 6.801, 17.281], [0.299, 3.701, 20.664], [7.317, 10.411, 24.683], [7.374, 9.071, 20.799], [0.518, 1.006, 14.429], [9.068, 5.122, 22.723], [6.82, 0.09, 17.193], [2.068, 10.371, 22.726], [5.567, 5.123, 22.725], [5.567, 2.398, 22.92], [3.794, 3.524, 20.972], [5.567, 3.869, 24.308], [7.316, 6.534, 23.207], [1.696, 4.411, 13.942], [9.245, 6.255, 19.118], [3.83, 6.161, 20.998], [2.067, 2.397, 22.918], [7.378, 6.483, 20.993], [3.817, 2.722, 24.734], [3.816, 1.282, 23.209], [0.402, 2.337, 18.994], [7.317, 7.97, 24.735], [2.066, 5.122, 22.724], [2.067, 9.118, 24.308], [9.083, 3.447, 18.882], [1.93, 6.23, 19.083], [0.316, 6.533, 23.206], [5.568, 9.119, 24.309], [0.315, 1.282, 23.208], [2.066, 7.649, 22.916], [3.817, 10.412, 24.684], [0.188, 9.028, 20.898], [3.844, 0.781, 21.017], [1.846, 10.28, 20.646], [0.252, 1.102, 21.08], [7.316, 1.283, 23.209], [3.816, 6.534, 23.207], [5.764, 10.329, 20.6], [4.952, 3.662, 18.658], [1.503, 4.959, 12.075], [2.072, 1.008, 19.072], [7.434, 0.448, 12.284], [3.855, 4.035, 12.478], [1.497, 6.507, 15.822], [0.201, 2.674, 16.988], [7.342, 1.034, 21.028], [3.02, 7.233, 15.292], [4.553, 3.526, 14.155], [5.219, 0.832, 18.772], [2.501, 8.592, 19.908], [9.766, 4.313, 15.312], [7.069, 7.777, 17.48], [4.557, 0.409, 16.51], [2.15, 3.508, 18.977], [0.123, 2.721, 14.69], [7.151, 4.859, 16.998], [8.299, 1.87, 16.085], [9.732, 9.433, 12.848], [3.551, 0.052, 14.67], [9.915, 9.758, 17.979], [5.536, 0.449, 17.461], [7.315, 7.476, 19.232], [0.629, 9.047, 18.048], [6.601, 4.231, 14.096], [2.323, 9.358, 15.59], [4.446, 8.337, 14.783], [0.837, 2.752, 12.136]]}, "structure_after_r2SCAN": {"cell_angstrom": [10.5, 10.5, 30.0], "elements": "O Si Si O O O Si O O O O Si O Si Si O Si Si O O O Si Si O O O O O O O O O Si O O O Si Si O O O Si O O O O Si O Si O Si O O O O Si O O Si Si O O Si Si O O Si O Si O O O Hf O O Hf O O Hf O O O Hf Hf Hf O O Hf O O Hf O O Hf O O O Hf O O O O O O Hf Hf O O O O O O O O O O O Hf Hf O O O O O O Hf Hf O O Hf O O Hf Hf Hf O O O O Hf O Hf Hf Hf O U O O O O O O U U O O O O O O U O O O U B B U O O O O O", "tags": "11011110011110101111101110110111100101000000001100000110011111001001000012212211222112212211122211111112211121121222122111212212221122222111122111111111111111111111111111111", "positions_angstrom": [[1.418, 2.311, 9.488], [1.823, 8.143, 9.454], [0.545, 3.571, 8.865], [7.67, 10.062, 14.553], [0.441, 4.555, 10.15], [9.022, 2.481, 13.275], [5.999, 1.238, 12.013], [4.433, 6.752, 5.278], [5.133, 9.379, 5.774], [9.054, 9.689, 10.462], [4.804, 5.44, 9.497], [7.86, 5.512, 10.74], [4.931, 1.301, 13.266], [8.955, 9.348, 6.914], [6.406, 8.098, 11.293], [5.259, 4.156, 5.334], [10.386, 9.451, 11.331], [7.964, 0.24, 15.991], [0.274, 5.946, 12.376], [5.217, 0.78, 10.65], [8.414, 4.757, 12.04], [8.358, 6.497, 8.168], [3.377, 8.466, 11.816], [6.614, 2.734, 11.953], [2.89, 9.647, 12.834], [4.256, 7.725, 7.715], [8.825, 6.379, 9.732], [0.623, 8.19, 10.573], [6.817, 6.023, 8.092], [7.48, 8.334, 12.476], [9.326, 10.023, 16.412], [6.637, 6.528, 11.037], [6.036, 0.047, 9.438], [9.848, 2.943, 7.89], [9.446, 10.3, 8.128], [4.965, 8.363, 11.922], [4.066, 5.213, 5.712], [0.658, 1.742, 10.825], [5.896, 3.523, 7.744], [5.955, 1.586, 5.818], [10.474, 4.151, 5.601], [6.244, 3.152, 6.198], [1.408, 8.662, 7.951], [2.59, 8.597, 5.71], [10.284, 9.016, 5.989], [8.441, 7.936, 7.488], [7.811, 3.469, 12.844], [9.612, 1.712, 10.273], [6.064, 0.06, 6.432], [7.864, 3.404, 6.012], [1.165, 8.214, 6.418], [2.559, 4.74, 5.264], [1.379, 4.453, 7.767], [7.391, 0.92, 9.294], [2.77, 7.059, 12.396], [1.242, 4.994, 6.216], [0.971, 6.608, 6.247], [2.456, 6.616, 9.296], [8.109, 9.694, 13.058], [8.9, 0.471, 9.494], [6.4, 9.014, 9.914], [7.21, 4.272, 9.89], [9.262, 3.897, 6.676], [3.867, 6.323, 8.505], [3.031, 8.882, 10.263], [5.434, 0.229, 7.932], [4.122, 8.143, 6.117], [0.946, 0.19, 11.18], [6.134, 4.733, 8.805], [9.126, 5.378, 7.318], [7.634, 10.082, 6.275], [3.843, 5.244, 7.311], [3.632, 2.382, 19.08], [5.498, 7.71, 22.566], [5.496, 10.434, 22.372], [3.725, 7.348, 18.916], [8.997, 7.71, 22.564], [7.249, 5.224, 24.327], [8.61, 3.651, 16.508], [9.736, 0.663, 18.472], [9.0, 10.433, 22.373], [0.247, 2.783, 24.377], [8.997, 3.931, 23.954], [8.983, 4.889, 20.186], [5.269, 5.148, 16.858], [3.746, 5.224, 24.327], [8.995, 2.459, 22.564], [1.921, 4.953, 20.247], [3.746, 8.033, 24.379], [7.247, 2.782, 24.382], [0.333, 7.696, 19.114], [8.936, 8.993, 18.621], [5.552, 6.143, 18.746], [8.999, 9.18, 23.956], [0.248, 8.032, 24.379], [0.248, 10.475, 24.33], [5.195, 8.765, 19.152], [8.986, 10.364, 20.256], [5.052, 3.283, 15.752], [2.963, 2.258, 14.651], [4.488, 5.53, 14.852], [7.233, 3.919, 20.313], [0.306, 6.313, 20.775], [0.246, 5.225, 24.327], [1.998, 3.93, 23.954], [5.494, 4.764, 20.281], [3.948, 6.859, 16.951], [0.218, 3.791, 20.349], [7.247, 10.473, 24.329], [7.294, 9.083, 20.472], [0.934, 0.917, 14.245], [8.999, 5.184, 22.37], [6.734, -0.038, 17.044], [1.998, 10.433, 22.372], [5.498, 5.184, 22.371], [5.498, 2.459, 22.567], [3.746, 3.636, 20.641], [5.498, 3.931, 23.954], [7.247, 6.595, 22.854], [1.884, 4.441, 13.741], [9.164, 6.41, 18.8], [3.76, 6.261, 20.652], [1.998, 2.459, 22.564], [7.274, 6.434, 20.668], [3.747, 2.783, 24.38], [3.747, 1.344, 22.855], [0.347, 2.426, 18.727], [7.248, 8.032, 24.381], [1.996, 5.184, 22.371], [1.998, 9.18, 23.955], [9.174, 3.646, 18.39], [1.87, 6.336, 18.736], [0.246, 6.594, 22.853], [5.498, 9.181, 23.956], [0.246, 1.344, 22.854], [1.997, 7.711, 22.563], [3.747, 10.474, 24.33], [0.116, 9.117, 20.574], [3.775, 0.87, 20.676], [1.79, 10.366, 20.284], [0.18, 1.202, 20.706], [7.246, 1.345, 22.856], [3.747, 6.595, 22.853], [5.668, 10.405, 20.271], [4.885, 3.812, 18.34], [1.704, 5.003, 11.88], [2.032, 1.12, 18.732], [7.298, 0.313, 12.194], [3.983, 4.13, 12.245], [1.601, 6.549, 15.437], [0.227, 2.523, 16.529], [7.268, 1.063, 20.664], [3.111, 7.334, 14.967], [4.694, 3.626, 13.939], [5.155, 0.967, 18.476], [2.475, 8.676, 19.633], [9.841, 4.27, 14.953], [7.004, 7.66, 17.099], [4.537, 0.47, 16.23], [2.064, 3.612, 18.635], [0.372, 2.705, 14.441], [7.17, 4.935, 16.738], [8.042, 1.868, 15.944], [9.738, 9.486, 12.833], [3.222, 0.285, 14.572], [9.893, 9.893, 17.677], [5.473, 0.468, 17.218], [7.249, 7.634, 18.884], [0.608, 9.206, 17.808], [6.866, 3.986, 14.062], [2.334, 9.417, 15.539], [4.503, 8.458, 14.618], [0.995, 2.736, 12.073]]}, "run_times": ["melt and quench of 2 cells with the learned potential PET-MAD, 64 runs (173 atoms): 2,401 to 6,276 s each on 4 vCPUs (AMD EPYC, Intel Xeon).", "r²SCAN relaxation, 126 runs (173 atoms): 574 to 7,458 s each on 16 vCPUs (AMD EPYC, Intel Xeon).", "HSE06 single point, 4 runs (173 atoms): 693 to 2,666 s each on 16 vCPUs (AMD EPYC, Intel Xeon)."]}